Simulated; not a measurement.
{"title": "On bare rutile SnO₂(110), one Sn atom takes 2 SCH₃", "sort": "removal by an acid", "process": "A model of a step in thermal atomic layer etching. Materials and reagents are varied systematically, so this pair needn't be a known or workable etch.", "surface": "bare rutile SnO₂(110). The reacting atom is one of the top Sn atoms, chosen for its low coordination. It starts with 5 O as neighbours.", "notation": "Each energy is that of its equation's right side less the left, so it's negative where energy is released. What isn't in square brackets is a gas.", "series": [{"series": "On oxides, a metal atom takes 2 SCH₃", "what_changes": "the surface", "here": "bare rutile SnO₂(110)"}, {"series": "On the (110) face of a rutile dioxide, a metal atom takes 2 SCH₃", "what_changes": "the compound", "here": "SnO₂"}, {"series": "On bare rutile SnO₂(110), one Sn atom takes 2 of an anionic ligand", "what_changes": "the ligand", "here": "SCH₃"}, {"series": "On bare rutile SnO₂(110), one Sn atom takes one SCH₃ after another", "what_changes": "their number", "here": 2}], "method": {"slab": "The slab was cut from the bulk crystal, with 4 trilayers, of which the lowest 2 are held. Its back is bare and relaxed. For this record DFT relaxed all but the 72 held atoms of the slab's 144 (Sn₄₈O₉₆), in a periodic cell of 11.71 by 11.71 Å at 70° (1.29 nm²) that is 32.5 Å high.", "dft": "Plane-wave PAW DFT in our DFT code, with a cutoff of 570 eV (around which the plane waves fade out), the Γ point alone, Gaussian smearing of 0.02 eV and a dipole correction. Each gas is one molecule in a box, at the same cutoff. Structures were converged on r²SCAN+rVV10's own forces, to 0.03 eV/Å unless a doubt says otherwise, by our optimiser, in which a learned potential only chooses the next point. Each energy is then a single point with a search for lower electronic states, magnetic ones included. The values in HSE06-D3(BJ), rev-vdW-DF2, RPBE and ωB97M-V are such single points on r²SCAN+rVV10's structures, and not those methods' own minima or saddles. RPBE has no dispersion term, so can put a state that dispersion binds, as it does a large adsorbed molecule, far too high.", "search": "Each changed surface was searched with the potential PET-MAD-S 1.6, learned from r²SCAN without spin, with D3(BJ) added, in 432 to 480 relaxations from random starts, short hot dynamics, ligands placed anew, hops of anions and hops of protons. Only forms in which every ligand is whole and bonded to the reacting atom, and no other metal atom has moved by over 1.6 Å, were counted. Those counts include a deeper search, from new starts and with more moves of anions, for the surface with 1 SCH₃ on its Sn atom and 1 H on its O atoms and the surface with 2 SCH₃ on its Sn atom and 2 H on its O atoms. Molecules' shapes and spins were searched with the learned potential OrbMol-v2. DFT relaxed the lowest one or few of each, and its own lowest is given. A lower form may exist."}, "known_errors": ["This sort missed our check against whether acetylacetone etches oxide powders continuously, a little or not at all, which tests only an order. Over 9 cases, the energy of an atom's whole removal from one flat face in r²SCAN+rVV10 put 7 of 20 like pairs (35%) in the measured order, where the mark was 75% and chance gives 50%. So these energies alone don't tell which oxides an acid etches. No other acid was tested. Split afterwards, 4 of 6 pairs of one valence were right, but only 3 of the other 14. The likely reason is that these energies lack the entropy of the gas that is used up, and so favour a metal that takes more ligands.", "A search with twice the effort and another seed led DFT to a form of one of the changed surfaces over 0.1 eV lower in 11 of 46 repeated cases (by up to 1.33 eV). Those repeats were made without any deeper search. On halides, slabs with 1.5 to 2.1 times the atoms changed 12 cases' energies by 0.076 eV on average (2.1% of their mean size), and by at most 0.22. VASP, on the same structures and where it found the same total moments, changed 26 cases' energies by 0.035 eV on average (1.3% of their mean size), and by at most 0.18. A finer k-mesh changed 24 cases' energies by 0.007 eV on average (0.2% of their mean size), and by at most 0.08.", "With two or more ligands on the atom, one search alone can miss a far lower form. ", "Molecules and crystals passed our check of the changes between like cases, against measured or tabulated enthalpies, which include the vibrations that these energies lack. r²SCAN+rVV10's mean errors, with their shares of the enthalpies' mean size, were 0.17 eV (5%) for 19 sublimations of halides, 0.10 eV (9%) for 13 gaseous dimers and adducts, 0.31 eV (33%) for 9 gas reactions that each exchange two to four F for Cl (half of it from InF₃ alone) and 0.33 eV (35%) for 4 reactions that form gaseous acetylacetonates. In the first two groups its values mostly lie above the enthalpies. On r²SCAN+rVV10's structures the four shares were 4, 8, 50 and 52% in HSE06-D3(BJ); 11, 10, 39 and 46% in rev-vdW-DF2; 43, 42, 41 and 53% in RPBE; 4, 5, 35 and 24% in ωB97M-V.", "Energies are electronic ones, extrapolated to no smearing, with no zero-point, thermal or entropy terms and no spin–orbit coupling. They hold for this slab and coverage, and the slab's size wasn't varied for this case.", "These are differences between minima. No barrier was calculated, nor any decomposition of the ligands, and each gas is the one written molecule, though some would condense or form larger ones."], "doubts": ["Binding on this face changes with the number of layers. On the bare slab, split water is bound about 0.1 eV (6%) more weakly than with five or six."], "values": [{"quantity": "energy to take up the last ligand from its acid", "definition": "[the surface with 1 SCH₃ on its Sn atom and 1 H on its O atoms] + CH₃SH → [the surface with 2 SCH₃ on its Sn atom and 2 H on its O atoms]", "eV": {"r²SCAN+rVV10": -0.65, "HSE06-D3(BJ)": -0.53, "rev-vdW-DF2": -0.75, "RPBE": 0.06}, "agreement": "The 3 methods with dispersion agree on the sign, and span 0.22 eV, or 34% of r²SCAN+rVV10's value. RPBE, without dispersion, has the opposite sign to r²SCAN+rVV10."}], "notes": ["In the search for the surface with 2 SCH₃ on its Sn atom and 2 H on its O atoms, the learned potential met a form 1.84 eV below its own lowest, in which a ligand broke up or bonded to another atom than a metal's, and which DFT didn't calculate. That form was passed over, so the state may be metastable.", "With 2 SCH₃, 1 proton lies under the surface, and no way there was calculated. So that state's energy isn't that of binding on top."], "states": {"about": "All of these are r²SCAN+rVV10's, unless a key names another method. An atom's number is its place in the cell, and a bonded neighbour is any atom within about 1.3 times the sum of the covalent radii. A slab's gap and edges are those of the whole thin slab at its k-points, surface states and underside included, so they aren't the material's own. The dipole is the whole cell's, and is positive where its positive end is on top. Numbers differ from state to state. Positions are those of the reacting atom, its ligands and their bonded neighbours, or of the atoms around a vacancy, with the vacuum along +z.", "each": [{"state": "the starting surface", "formula": "Sn₄₈O₉₆", "bonded_neighbours_Å": {"Sn116": "O104 1.98, O127 2.05, O128 2.05, O134 2.05, O133 2.05"}, "bonds_that_tie_it_to_the_surface_Å": {"Sn116": [1.98, 2.05, 2.05, 2.05, 2.05]}, "bader_charges_e": {"Sn116": 2.53}, "gap_eV": {"r²SCAN+rVV10": 1.44, "HSE06-D3(BJ)": 2.43}, "band_edges_from_the_vacuum_eV": {"r²SCAN+rVV10": {"highest_filled": -7.84, "lowest_empty": -6.4}, "HSE06-D3(BJ)": {"highest_filled": -8.65, "lowest_empty": -6.22}}, "dipole_e_Å": -0.02, "positions_Å": "O104 12.41 4.58 15.33; Sn116 12.40 4.58 17.31; O127 10.38 4.69 17.60; O128 13.00 6.52 17.60; O133 11.81 2.64 17.60; O134 14.43 4.48 17.60"}, {"state": "the surface with 1 SCH₃ on its Sn atom and 1 H on its O atoms", "formula": "Sn₄₈CH₄SO₉₆", "other_starts_relaxed_by_dft_lie_higher_by_eV": [0.28, 0.35, 0.37], "bonded_neighbours_Å": {"Sn116": "O128 2.08, O127 2.09, O104 2.11, O133 2.12, O134 2.12, S146 2.46", "H145": "O140 0.99"}, "bonds_that_tie_it_to_the_surface_Å": {"Sn116": [2.08, 2.09, 2.11, 2.12, 2.12]}, "ligands'_bonds_to_metal_atoms_Å": ["SCH₃: S146–Sn116 2.46"], "rise_from_its_starting_place_Å": 0.23, "bader_charges_e": {"Sn116": 2.4, "S146": -0.44, "sum over the ligands": -0.39}, "gap_eV": {"r²SCAN+rVV10": 0.65, "HSE06-D3(BJ)": 1.38}, "dipole_e_Å": 0.24}, {"state": "the surface with 2 SCH₃ on its Sn atom and 2 H on its O atoms", "formula": "Sn₄₈C₂H₈S₂O₉₆", "other_starts_relaxed_by_dft_lie_higher_by_eV": [0.02, 0.05, 0.05], "bonded_neighbours_Å": {"Sn116": "O128 2.11, O133 2.14, O127 2.14, O134 2.18, S145 2.60, S151 2.67", "H150": "O104 0.98", "H156": "O142 0.97"}, "bonds_that_tie_it_to_the_surface_Å": {"Sn116": [2.11, 2.14, 2.14, 2.18]}, "ligands'_bonds_to_metal_atoms_Å": ["SCH₃: S145–Sn116 2.60, S145–Sn117 2.75", "SCH₃: S151–Sn115 2.69, S151–Sn116 2.67"], "rise_from_its_starting_place_Å": 0.86, "bader_charges_e": {"Sn116": 2.22, "S145": -0.39, "S151": -0.47, "sum over the ligands": -0.62}, "gap_eV": {"r²SCAN+rVV10": 1.22, "HSE06-D3(BJ)": 1.96}, "band_edges_from_the_vacuum_eV": {"r²SCAN+rVV10": {"highest_filled": -6.51, "lowest_empty": -5.29}, "HSE06-D3(BJ)": {"highest_filled": -7.06, "lowest_empty": -5.1}}, "dipole_e_Å": 0.74, "positions_Å": "O104 12.45 4.52 15.36; Sn115 9.86 2.81 17.44; Sn116 12.34 4.67 18.18; Sn117 14.92 6.37 17.46; O127 10.38 4.81 17.33; O128 12.87 6.54 17.35; O133 11.92 2.74 17.37; O134 14.32 4.40 17.33; O142 7.85 5.55 18.89; S145 14.07 5.51 19.92; C146 13.19 6.79 20.88; H147 13.62 6.77 21.89; H148 12.13 6.54 20.92; H149 13.32 7.76 20.42; H150 12.95 3.81 15.80; S151 10.56 3.66 19.89; C152 11.44 2.40 20.88; H153 11.20 2.59 21.92; H154 11.12 1.41 20.56; H155 12.51 2.49 20.71; H156 8.21 5.07 19.64"}, {"state": "CH₃SH", "formula": "CH₄S", "bonded_neighbours_Å": {"H1": "S2 1.34"}, "bader_charges_e": {"H1": -0.06, "S2": 0.02}}]}, "run_times": ["r²SCAN+rVV10 relaxation in our DFT code, with the learned potential PET-MAD choosing the steps, 9 runs (144 to 156 atoms): 77 to 257 s each on 16 vCPUs (AMD EPYC, Intel Xeon).", "r²SCAN+rVV10 single point in our DFT code, with a search for lower electronic states, 9 runs (144 to 156 atoms): 75 to 537 s each on 16 vCPUs (AMD EPYC, Intel Xeon).", "search for low forms with the learned potential PET-MAD and D3(BJ), 6 runs (147 to 156 atoms): 1,362 to 4,263 s each on 16 vCPUs (AMD EPYC, Intel Xeon).", "search for low forms with the learned potential PET-MAD and D3(BJ) (144 atoms): 1,638 s on 32 vCPUs (Intel Xeon).", "rev-vdW-DF2 single point in our DFT code, with a search for lower electronic states, 3 runs (144 to 156 atoms): 55 to 194 s each on 16 vCPUs (AMD EPYC, Intel Xeon).", "RPBE single point in our DFT code, with a search for lower electronic states, 3 runs (144 to 156 atoms): 53 to 150 s each on 16 vCPUs (AMD EPYC, Intel Xeon).", "HSE06-D3(BJ) single point in our DFT code, with a search for lower electronic states (144 atoms): 14 s on one H200.", "ωB97M-V single point in our DFT code, with a search for lower electronic states (144 atoms): 31 s on one H200.", "HSE06-D3(BJ) single point in our DFT code, with a search for lower electronic states, 2 runs (150 to 156 atoms): 19 to 25 s each on one H100.", "ωB97M-V single point in our DFT code, with a search for lower electronic states (156 atoms): 39 s on one H100.", "search for a molecule's low forms with the learned potential OrbMol-v2 (6 atoms): 11 s on 8 vCPUs (AMD EPYC).", "r²SCAN+rVV10 relaxation of a molecule in our DFT code, with the learned potential OrbMol-v2 choosing the steps (6 atoms): 18 s on 16 vCPUs (AMD EPYC).", "r²SCAN+rVV10 single point of a molecule in our DFT code, with a search for lower electronic states (6 atoms): 41 s on 8 vCPUs (AMD EPYC).", "rev-vdW-DF2 single point of a molecule in our DFT code, with a search for lower electronic states (6 atoms): 25 s on 8 vCPUs (AMD EPYC).", "RPBE single point of a molecule in our DFT code, with a search for lower electronic states (6 atoms): 13 s on 8 vCPUs (AMD EPYC).", "HSE06-D3(BJ) single point of a molecule in our DFT code, with a search for lower electronic states (6 atoms): 25 s on 8 vCPUs (AMD EPYC).", "ωB97M-V single point of a molecule in our DFT code, with a search for lower electronic states (6 atoms): 85 s on 8 vCPUs (AMD EPYC)."]}